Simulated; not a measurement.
{"formula": "Cd3VCl8", "space_group": "R-3m", "property": "effective masses", "method": {"name": "r²SCAN+U+rVV10 without spin–orbit coupling or phonons, as the bare bands' conductivity masses, averaged over each edge's carriers at 300 K", "program": "The DFT code and BoltzTraP2 26.3.1"}, "notes": ["A carrier's mass is the harmonic mean over directions.", "The distance to the next band is the least at one k-point, among the states within 0.1 eV of the edge.", "The masses are averaged over magnetic domains.", "The moments are held in their order, which a real crystal may have lost at 300 K. Another order, even of nearly the same energy, can halve or double a heavy mass.", "These masses can depend strongly on the U, and with the same U two codes differed by a quarter in one of our tests. Real carriers in such a crystal may hop as small polarons, which are left out.", "The remaining notes are on the crystal's structure and ground state.", "In our tests on five chlorides and bromides, the gap in r²SCAN with a U was up to 1.5 eV too narrow.", "r²SCAN+U+rVV10 can choose the wrong magnetic order, or give one to a crystal that really has none."], "caution": "Some of these results are doubtful; see the notes after them.", "values": {"electron_mass_mₑ": 0.42, "electron_masses_by_direction_mₑ": {"in the ab plane": 0.4, "along c": 0.48}, "electron_density_of_states_mass_mₑ": 0.41, "effective_density_of_conduction_states_at_300_K_per_cm3": 6.7e+18, "distance_to_the_next_conduction_band_of_its_spin_eV": 0.6, "hole_mass_mₑ": 20, "hole_masses_by_direction_mₑ": {"in the ab plane": 16, "along c": 36}, "hole_density_of_states_mass_mₑ": 10, "effective_density_of_valence_states_at_300_K_per_cm3": 8e+20, "distance_to_the_next_valence_band_of_its_spin_eV": 0.02}, "structure": {"cell": {"a": 7.573, "c": 17.41}, "sites": [["Cd", "9d", 0.5, 0, 0.5], ["V", "3b", 0, 0, 0.5], ["Cl", "6c", 0, 0, 0.2494], ["Cl", "18h", 0.1592, 0.8408, 0.5806]], "relaxed_in": "r²SCAN+U+rVV10 (U = 1 eV on V)", "starting_structure": "a calculated one from the Alexandria database"}, "ground_state": {"method": "r²SCAN+U+rVV10", "program": "dft", "energy_above_hull_meV_per_atom": 5, "magnetic_order": "antiferromagnetic"}, "notes_on_the_results": {"notes": ["The magnetic cell is twice as large as the crystal's primitive cell. That folds the bands, so the next band can be the same one, brought from another wavevector.", "The remaining notes are on the crystal's structure and ground state.", "The spins lie 7.3 Å or more apart and hardly couple, so they would be paramagnetic at all but the lowest temperatures."], "on_the_method": {"known_error": "We have no test on magnets or on bands as narrow as its holes', whose masses depend strongly on the functional and the U, and whose real carriers often hop as small polarons."}}, "run_times": {"this_property": ["r²SCAN+U+rVV10 single point with band energies, 6 runs (24 atoms, 108 k-points, spin-polarised): from 31 s (bands at 33 k-points) to 2.6 min (bands at 153 k-points) on 16 vCPUs, summing to 8.0 min.", "BoltzTraP2, band interpolation and Boltzmann transport (24 atoms, 8 bands, 345 irreducible k-points): 16 s on 4 vCPUs (AMD EPYC).", "Together these used 2.2 vCPU-hours."]}}